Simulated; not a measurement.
{"formula": "Cu4TiS4", "space_group": "I-42m", "property": "Bader charges", "method": {"name": "r²SCAN, with Bader's analysis of the density", "program": "our DFT code", "known_error": "In our tests on over 100 crystals, our DFT code's and VASP's mean charges of an element differed by 0.01 e in the median, and by about 0.3 e at most, in perchlorates, where our DFT code's match a calculation with all the electrons."}, "notes": ["Sites are numbered by element in the order of the structure's list, and are given only where an element's atoms differ by 0.05 e or more.", "A Bader charge is not an oxidation state: in a salt it's usually smaller, and in an alloy it also counts how the atoms share the space.", "Our own script averages the atoms' charges, and gives any maximum of the density on a bond between two like atoms of a non-metal or metalloid to those atoms.", "The remaining notes are on the crystal's structure and ground state.", "r²SCAN puts Cu's and Ag's filled d levels too high, so such a compound's gap is typically 0.6 to 1.1 eV too narrow, and can close."], "values": {"mean_charges_e": {"Cu": 0.51, "Ti": 1.63, "S": -0.92}, "charges_of_unlike_sites_e": {"Cu1": 0.47, "Cu2": 0.55}, "mean_basin_volumes_Å3": {"Cu": 13.6, "Ti": 9.3, "S": 22.8}}, "structure": {"cell": {"a": 5.412, "c": 10.557}, "sites": [["Cu", "4c", 0, 0.5, 0], ["Cu", "4e", 0, 0, 0.2583], ["Ti", "2a", 0, 0, 0], ["S", "8i", 0.2442, 0.2442, 0.1253]], "relaxed_in": "r²SCAN", "starting_structure": "a calculated one from the Materials Project"}, "ground_state": {"method": "r²SCAN", "program": "our DFT code", "energy_above_hull_meV_per_atom": 0, "magnetic_order": "none"}, "run_times": {"this_property": ["Our DFT code, r²SCAN single point with Bader charges (9 atoms, 245 k-points): 12 s on 4 vCPUs (AMD EPYC)."]}}